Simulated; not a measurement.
{"formula": "Tl2AgZnBr5", "space_group": "Cmc2_1", "property": "orbital make-up of the electronic states", "method": {"name": "r²SCAN+rVV10, with Löwdin's projections of the states", "program": "our DFT code", "known_error": "In our tests on 61 crystals, our DFT code and VASP agreed within 0.05 eV on a centre and 1 point on a share nine times in ten, but another choice of orbitals often changes a share by 10 to 60% of itself, and typically moves a centre by 0.1 eV, or by 0.3 for an early metal's d and 0.7 for a metal's p."}, "notes": ["Our DFT code projects the states on free atoms' orbitals, made orthogonal by Löwdin's method, and our own script averages over energy, so counts and shares are approximate.", "A shell's centre is the mean energy of the middle 80% of its filled states, over all its element's atoms, and its marks are the means around their 10% and 90% points. Its count includes its share of the bonds, so a formally empty shell has one too.", "In our tests against measurement (in arXiv:1505.05245 and arXiv:2007.11150), r²SCAN put the d states of Zn and Cd 1.6 to 3.2 eV too high.", "Energies are from the valence-band top, and states are counted down to −12 eV, or −17 for Tl 6s, Tl 6p, Zn 3d and Br 4p. A shell may have gaps between its marks, so its centre is a mean and needn't be a level. Weight in a distant band can pull a mark far out, and the centre too.", "The shares of the highest filled and the lowest empty state are means over any states that are degenerate with them. Those within 0.3 eV can differ, since a flatter band nearby can outweigh that state.", "These states are calculated without spin–orbit coupling, which would split Br 4p and Tl 6p.", "The remaining notes are on the crystal's structure and ground state.", "r²SCAN+rVV10 puts Cu's and Ag's filled d levels too high, so such a compound's gap is typically 1 to 2 eV too narrow, and can close.", "With spin–orbit coupling a gap in r²SCAN+rVV10 is usually too narrow, so it needn't be nearer the real one than the gap without."], "caution": "Some of these results are doubtful; see the notes after them.", "values": {"filled_shells": {"Tl 6s": {"electrons_per_atom": 1.9, "centre_eV": -3.89, "lower_mark_eV": -5.5, "upper_mark_eV": -0.7}, "Tl 6p": {"electrons_per_atom": 0.9, "centre_eV": null, "lower_mark_eV": null, "upper_mark_eV": -1.3}, "Ag 4d": {"electrons_per_atom": 9.9, "centre_eV": -2.26, "lower_mark_eV": -3.4, "upper_mark_eV": -0.7}, "Zn 3d": {"electrons_per_atom": 10.0, "centre_eV": -6.85, "lower_mark_eV": -7.0, "upper_mark_eV": -6.3}, "Br 4p": {"electrons_per_atom": 5.5, "centre_eV": -2.57, "lower_mark_eV": -4.6, "upper_mark_eV": -0.9}}, "shares_within_0.3_eV_of_the_valence_band_top_percent": {"Br 4p": 59, "Ag 4d": 24, "Tl 6s": 14, "Tl 6p": 2, "the rest": 1}, "shares_within_0.3_eV_of_the_conduction_band_bottom_percent": {"Tl 6p": 33, "Br 4p": 15, "Tl 6s": 1, "the rest": 51}, "shares_of_the_highest_filled_state_percent": {"Br 4p": 61, "Tl 6s": 20, "Ag 4d": 18, "Tl 6p": 1, "the rest": 1}, "shares_of_the_lowest_empty_state_percent": {"Tl 6p": 19, "Br 4p": 17, "the rest": 63}}, "structure": {"cell": {"a": 4.09, "b": 19.256, "c": 13.5}, "sites": [["Tl", "4a", 0, 0.1311, 0], ["Tl", "4a", 0, 0.1309, 0.3658], ["Ag", "4a", 0, 0.223, 0.7087], ["Zn", "4a", 0, 0.4349, 0.1091], ["Br", "4a", 0, 0.0424, 0.7069], ["Br", "4a", 0, 0.2976, 0.3437], ["Br", "4a", 0, 0.3131, 0.0629], ["Br", "4a", 0, 0.3636, 0.6866], ["Br", "4a", 0, 0.4982, 0.9571]], "relaxed_in": "r²SCAN+rVV10", "starting_structure": "a calculated one from the Alexandria database"}, "ground_state": {"method": "r²SCAN+rVV10", "program": "our DFT code", "energy_above_hull_meV_per_atom": 16, "magnetic_order": "none"}, "notes_on_the_results": {"notes": ["Part of Tl 6p lies far down, among the s bands, which pull its lower mark down to −14.7 eV, and can pull its centre too, which comes out at −4.91 eV, so neither is given as a value.", "The rest of the states lies in shells that aren't named, such as most elements' outer s, or in no orbital, as between the atoms. At the conduction-band bottom it is so large that the named shells are a poor description. Most metals' empty p shells aren't projected on, so their neighbours' counts and shares take in part of that weight."]}, "run_times": {"this_property": ["Our DFT code, r²SCAN+rVV10 single point with density of states (18 atoms, 108 k-points, 980-point k-mesh for the density of states): 3.8 min on 16 vCPUs (Intel Xeon)."]}}